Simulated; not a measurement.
{"material": "amorphous Ti₆₈La₃₂ oxide", "family": "amorphous high-κ oxides", "design": {"base": "Ti", "second": "La", "second_percent": 32, "third": null, "third_percent": 0, "fourth": null, "fourth_percent": 0, "nitrogen": 0}, "nominal_atomic_percent": {"La": 11.27, "O": 64.79, "Ti": 23.94}, "method": "One cell of this glass, which learned potentials quenched from the melt and DFT then relaxed. One cell's values scatter about the glass's. Springs kept the hot anions from pairing. So fast a quench leaves more disorder than a real glass has, and the composition may really crystallise or unmix. VASP then calculated the cells in r²SCAN+rVV10 at one k-point, without spin. A cell counts as relaxed if no force is over 0.15 eV/Å. A learned potential proposes how the ions follow a strain or a field, and directions in which it slides are pinned. That can leave one cell's modulus a fifth too high. The moduli are Voigt's averages, an upper bound. Neighbours are counted within 1.32 times the cation's usual distance to its three nearest anions, and their means are over the cations. The mean bond length averages each kind of bond's median. The formation energy is from the elements' crystals and molecules, whose runs had their own cutoff and k-meshes, with no correction. The electrons' responses are plain r²SCAN's. The spectrum is of independent electrons on a finer mesh, with the empty bands raised by HSE06's shift. Tauc's line is fitted where α is 30,000 to 200,000 per cm, and no gap is given where it ends well below the cells' lowest transitions. The index is at 633 nm, from ε∞ in a finite field, with that spectrum's dispersion.", "check_against_measurements": {"summary": "Against measurements on dense films and bulk glasses of oxides and oxynitrides, this method's mean error, and its root-mean-square error in a change, were: density 1% low and 5% (45 cases); Young's modulus 18% low and 21% (29 cases); index 1% high and 3% (34 cases); dielectric constant κ 3% low and 37% (76 cases); Tauc gap 13% low and 23% (31 cases, and 1 with no value). Over amorphous materials of all sorts, they were 1% high and 2% for 50 bond lengths, and 1% high and 13% for 53 coordination numbers. No formation energy or thermal conductivity was compared.", "properties": {"density": {"bar": "met", "least_change_taken_as_resolved": "12%"}, "Young's modulus": {"bar": "missed, with an error in a change of 21% (23% among films), against a bar of 11% and 64% for predicting no change", "least_change_taken_as_resolved": "26%"}, "refractive index": {"bar": "missed, with an error in a change of 4.1% among films, against a bar of 3.5% and 19% for predicting no change", "least_change_taken_as_resolved": "7%"}, "dielectric constant κ": {"bar": "missed, with an error in a change of 37% (45% among films), against a bar of 15% and 90% for predicting no change", "least_change_taken_as_resolved": "57%"}, "Tauc gap": {"bar": "missed, with an error in a change of 23%, against a bar of 9% and 39% for predicting no change", "least_change_taken_as_resolved": "26%"}, "mean bond length": {"bar": "missed, with an error in a change of 2.7% among films, against a bar of 2% and 22% for predicting no change", "least_change_taken_as_resolved": "4%"}, "mean coordination number": {"bar": "missed, with an error in a change of 13% (15% among films), against a bar of 10% and 69% for predicting no change", "least_change_taken_as_resolved": "17%"}}}, "known_limit": "In the comparison with measurements, five of nine films with much La or Zr had a calculated κ of 1.6 to 1.8 times the measured one, though two of LaLuO₃ had a third too little. So a rise in κ that comes from adding either may not be real.", "atoms_in_the_cell": {"La": 12, "O": 66, "Ti": 24}, "density_g_per_cm3": 4.797, "youngs_modulus_gpa": 98.655, "mean_coordination": 6.25, "mean_bond_length_angstrom": 2.174, "formation_energy_ev_per_atom": -3.514, "static_dielectric_constant": 27.188, "refractive_index": 2.227, "tauc_gap_ev": 4.316, "bulk_modulus_gpa": 102.133, "shear_modulus_gpa": 36.839, "electronic_dielectric_constant": 4.725, "hse06_gap_between_levels_at_gamma_ev": 4.367, "failures": [], "structure_from_the_learned_potential": {"cubic_cell_side_angstrom": 11.053, "positions_angstrom": {"La": [[4.781, 6.474, 8.522], [7.401, 2.75, 9.701], [2.766, 2.85, 7.29], [4.715, 10.784, 8.552], [2.515, 8.677, 0.036], [10.32, 7.094, 9.726], [4.261, 2.779, 0.771], [1.436, 10.752, 4.608], [8.837, 0.651, 3.473], [9.89, 8.068, 5.296], [9.814, 1.391, 7.009], [5.91, 5.81, 4.573]], "O": [[6.48, 5.345, 7.06], [9.593, 2.492, 9.503], [1.163, 0.934, 8.035], [10.853, 1.351, 4.911], [2.203, 1.299, 0.719], [3.505, 1.855, 9.393], [6.878, 9.81, 3.565], [2.624, 6.798, 9.786], [3.959, 7.491, 1.785], [8.982, 5.946, 0.789], [2.882, 9.883, 6.973], [3.827, 7.146, 6.458], [0.231, 7.965, 0.643], [5.583, 1.07, 10.661], [10.181, 7.253, 2.925], [9.495, 10.669, 8.568], [10.365, 9.817, 3.822], [4.839, 8.574, 9.853], [2.097, 4.868, 6.301], [7.46, 2.233, 7.375], [2.595, 10.497, 9.633], [6.766, 1.077, 2.212], [6.465, 0.914, 4.878], [5.143, 8.165, 4.275], [0.77, 8.771, 9.074], [6.726, 9.186, 0.853], [11.034, 1.622, 2.474], [3.984, 10.575, 4.532], [2.271, 2.289, 4.879], [8.749, 8.863, 10.156], [4.808, 1.573, 7.032], [1.468, 6.206, 2.136], [9.336, 7.733, 7.594], [4.971, 3.571, 5.29], [2.116, 3.64, 2.811], [6.505, 6.602, 10.828], [7.473, 7.491, 5.426], [3.364, 5.692, 4.109], [4.263, 1.832, 3.038], [8.513, 2.779, 4.751], [6.484, 6.943, 2.378], [0.119, 0.367, 10.574], [6.87, 10.051, 9.012], [9.825, 10.31, 1.357], [0.614, 6.783, 5.893], [7.746, 4.967, 3.239], [4.866, 10.37, 1.906], [6.661, 3.998, 0.475], [2.342, 8.362, 4.728], [1.306, 3.151, 9.654], [0.223, 5.113, 10.913], [9.216, 5.475, 5.924], [10.925, 3.371, 7.417], [0.009, 4.093, 4.914], [8.107, 0.642, 10.959], [1.336, 9.965, 2.074], [8.218, 9.931, 6.255], [10.303, 4.289, 2.65], [7.077, 7.551, 8.435], [5.487, 9.39, 6.593], [0.226, 9.926, 6.448], [4.637, 4.385, 2.563], [3.12, 4.817, 0.478], [0.584, 5.493, 8.432], [8.882, 5.099, 8.771], [3.513, 4.536, 8.826]], "Ti": [[1.254, 10.038, 7.944], [8.078, 6.096, 7.452], [10.697, 3.875, 9.261], [3.882, 9.013, 5.62], [5.277, 0.328, 3.458], [6.452, 0.035, 0.79], [8.26, 9.301, 8.081], [3.18, 5.783, 2.144], [10.714, 5.748, 1.69], [7.283, 5.568, 1.215], [2.154, 5.084, 9.96], [0.668, 0.48, 1.277], [6.764, 9.133, 5.292], [3.662, 3.365, 3.882], [9.416, 10.594, 10.47], [9.129, 4.362, 4.282], [2.431, 6.58, 5.417], [10.734, 8.87, 2.135], [0.263, 5.074, 6.595], [6.643, 8.324, 10.237], [6.162, 2.229, 6.084], [1.904, 1.208, 9.835], [5.539, 8.446, 2.419], [0.744, 2.861, 3.828]]}}, "structure_relaxed_by_dft": {"cubic_cell_side_angstrom": 11.025, "positions_angstrom": {"La": [[4.746, 6.485, 8.493], [7.388, 2.709, 9.677], [2.74, 2.836, 7.254], [4.698, 10.762, 8.545], [2.531, 8.663, 0.063], [10.302, 7.064, 9.704], [4.308, 2.811, 0.749], [1.434, 10.733, 4.601], [8.812, 0.632, 3.468], [9.859, 8.059, 5.289], [9.785, 1.382, 6.982], [5.874, 5.791, 4.566]], "O": [[6.434, 5.324, 7.035], [9.584, 2.458, 9.469], [1.157, 0.942, 8.02], [10.85, 1.375, 4.906], [2.221, 1.306, 0.725], [3.514, 1.855, 9.36], [6.848, 9.772, 3.545], [2.6, 6.795, 9.767], [3.962, 7.48, 1.78], [8.95, 5.943, 0.795], [2.861, 9.873, 6.937], [3.805, 7.134, 6.434], [0.234, 7.924, 0.66], [5.591, 1.076, 10.614], [10.148, 7.229, 2.934], [9.466, 10.64, 8.551], [10.327, 9.802, 3.814], [4.818, 8.56, 9.85], [2.085, 4.861, 6.273], [7.423, 2.212, 7.35], [2.586, 10.475, 9.618], [6.753, 1.066, 2.19], [6.447, 0.906, 4.854], [5.122, 8.145, 4.275], [0.749, 8.764, 9.06], [6.737, 9.147, 0.858], [10.991, 1.617, 2.461], [3.971, 10.561, 4.508], [2.276, 2.274, 4.846], [8.721, 8.827, 10.128], [4.759, 1.534, 6.978], [1.462, 6.191, 2.147], [9.294, 7.706, 7.583], [4.95, 3.563, 5.275], [2.116, 3.637, 2.798], [6.456, 6.567, 10.815], [7.451, 7.46, 5.437], [3.357, 5.676, 4.096], [4.269, 1.836, 3.003], [8.534, 2.759, 4.715], [6.488, 6.932, 2.383], [0.12, 0.373, 10.555], [6.845, 10.014, 8.987], [9.78, 10.264, 1.363], [0.61, 6.784, 5.909], [7.716, 4.941, 3.222], [4.853, 10.33, 1.878], [6.636, 3.967, 0.461], [2.326, 8.345, 4.696], [1.314, 3.134, 9.633], [0.218, 5.086, 10.89], [9.203, 5.452, 5.918], [10.909, 3.362, 7.402], [0.024, 4.106, 4.897], [8.098, 0.631, 10.93], [1.335, 9.945, 2.077], [8.2, 9.914, 6.232], [10.288, 4.279, 2.649], [7.047, 7.506, 8.43], [5.465, 9.356, 6.588], [0.2, 9.927, 6.439], [4.645, 4.402, 2.552], [3.109, 4.81, 0.482], [0.601, 5.469, 8.421], [8.851, 5.073, 8.742], [3.517, 4.529, 8.809]], "Ti": [[1.251, 10.022, 7.924], [8.036, 6.071, 7.434], [10.672, 3.852, 9.247], [3.874, 8.994, 5.592], [5.261, 0.34, 3.44], [6.438, 0.019, 0.775], [8.25, 9.282, 8.062], [3.184, 5.776, 2.141], [10.691, 5.754, 1.691], [7.257, 5.548, 1.226], [2.15, 5.074, 9.929], [0.692, 0.492, 1.271], [6.744, 9.104, 5.283], [3.643, 3.355, 3.859], [9.409, 10.554, 10.454], [9.11, 4.362, 4.266], [2.409, 6.576, 5.392], [10.704, 8.846, 2.139], [0.255, 5.069, 6.582], [6.627, 8.28, 10.215], [6.114, 2.216, 6.069], [1.918, 1.221, 9.817], [5.547, 8.438, 2.413], [0.726, 2.857, 3.807]]}}, "run_times": ["melt and quench on the learned potential PET-MAD-S 1.6 (with VASP's single points, to correct its pressure), 6 runs (97 to 102 atoms): 6,813 to 9,211 s each on 4 vCPUs (AMD EPYC).", "r²SCAN+rVV10 relaxation in VASP, 6 runs (97 to 102 atoms): 505 to 2,739 s each on 16 vCPUs (AMD EPYC).", "r²SCAN response to a field in VASP, 4 runs (97 to 102 atoms): 2,277 to 3,523 s each on 16 vCPUs (AMD EPYC).", "r²SCAN+rVV10 force constants in VASP, 4 runs (97 to 102 atoms): 957 to 1,556 s each on 16 vCPUs (AMD EPYC, Intel Xeon).", "r²SCAN+rVV10 elastic constants in VASP, 6 runs (97 to 102 atoms): 1,288 to 3,005 s each on 16 vCPUs (AMD EPYC, Intel Xeon).", "HSE06 levels in VASP, 4 runs (97 to 102 atoms): 398 to 640 s each on 16 vCPUs (AMD EPYC).", "r²SCAN optical spectrum in VASP, 4 runs (97 to 102 atoms): 804 to 2,022 s each on 16 vCPUs (AMD EPYC, Intel Xeon)."]}